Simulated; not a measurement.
{"formula": "NbAs2", "space_group": "C2/m", "property": "electron–phonon coupling and superconductivity", "method": {"name": "An attempt at harmonic phonons and their coupling to the electrons by linear response in r²SCAN, without spin–orbit coupling, and then at the isotropic Eliashberg equations, with an assumed μ* of 0.13, the conventional value (arXiv:cond-mat/9604124), which we take at the phonons' root mean square energy", "program": "dft"}, "notes": ["The DFT code relaxed the crystal again in r²SCAN, where its volume is the same. Linear response gave its harmonic phonons and their coupling to the electrons, on a mesh that stands for a supercell 11 Å wide. The electrons' smearing of 0.4 eV, with which the phonons were calculated, can hide a weak charge-density wave. For the sums over the Fermi surface, the phonons and their coupling were interpolated onto a much denser mesh."], "caution": "Some of these results are doubtful; see the notes after them.", "values": {"electron_phonon_coupling_lambda": null, "superconducting_temperature_K": null}, "structure": {"cell": {"a": 9.375, "b": 3.416, "c": 7.841, "beta": 119.47}, "sites": [["Nb", "4i", 0.1573, 0, 0.1966], ["As", "4i", 0.1406, 0, 0.5286], ["As", "4i", 0.4052, 0, 0.1051]], "relaxed_in": "r²SCAN", "starting_structure": "a measured one from the Crystallography Open Database"}, "measured": ["The measured Sommerfeld coefficient is 0.45 mJ/K² per mole of formula units, from the specific heat, on a single crystal (Li et al., arXiv:1811.08679, 2018).", "A measured coefficient includes the enhancement of the electrons' mass by phonons and by spin fluctuations."], "ground_state": {"method": "r²SCAN", "program": "dft", "energy_above_hull_meV_per_atom": 0, "magnetic_order": "none"}, "notes_on_the_results": {"notes": ["No value is given. It is a semimetal or a poor metal, with a plasma energy of 1.1 eV in r²SCAN, whose few carriers depend too much on the functional and the mesh.", "The run's numbers follow all the same. They may be far off.", "Coupling: λ = 0.06, with 0.06 states per eV per atom at r²SCAN's Fermi level. The phonons that couple have a logarithmic mean of 20.7 meV and a root mean square of 25.2 meV, so λ⟨ω²⟩ = 37 meV². That product goes inversely as the mass of the atoms that move, so it weighs light atoms most, and compares the strength of scattering only between crystals of like masses. The highest phonon is 36.7 meV.", "Phonons under 25.5 meV give half of λ. By wavevector, the 8% of the zone that couples most strongly gives half. The three lowest of the 18 branches give 21%. By the atoms that move, Nb gives 0.02 and As gives 0.04.", "Transition: the isotropic Eliashberg equations give none down to 0.1 K with an assumed repulsion of μ* = 0.13, or even 0.10.", "The coupling makes the electrons 1 + λ = 1.06 times as heavy, and with that their heat capacity over the temperature is γ = 0.44 mJ/(mol K²) per formula unit. The bands alone give a plasma energy of E = 1.1 eV and a Fermi speed of v = 0.36 × 10⁶ m/s, in the mean over directions. With no isotropic transition, no gap, penetration depth or coherence length is given.", "With an eighth of the points on the mesh for the Fermi surface, λ comes out within 1%. The density of states on the mesh for the Fermi surface is 4% below the converged one, so λ is probably about as much too low. The figure that is given for the states at the Fermi level is the converged one, and not the mesh's. The phonons' own mesh wasn't refined. At q = (0, 0, 0.5), q = (0.5, 0.5, 0) and q = (1, 0, −0.5) in the reciprocal axes of the cell that is given, where a distortion would double the primitive cell, the phonons are merely interpolated, so an instability there could be missed."], "on_the_method": {"known_error": "In our tests on 39 superconductors it gave 0.3 to 5.5 times the measured transition temperature, and typically 1.3 times, on 20 its λ was typically 1.5 times the value inferred from experiment, and a few metals that hardly superconduct, or don't, got transitions of up to 12 K. Those runs had passed the checks that this one failed."}}, "run_times": {"this_property": ["r²SCAN single point, 2 runs (6 atoms): 9 s (108 k-points) and 28 s (810 k-points) on 4 vCPUs (Intel Xeon).", "r²SCAN relaxation (6 atoms, 384 k-points, 2 steps): 6 s on 16 vCPUs (AMD EPYC).", "r²SCAN DFPT electron–phonon coupling with its ground state, Boltzmann resistivity and Eliashberg equations (6 atoms, 432 k-points, 16-point q-mesh, 8,192-point fine k- and q-mesh): 4.2 h on 60 vCPUs (Intel Xeon).", "Together these used 253 vCPU-hours."]}}